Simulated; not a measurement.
{"formula": "YB5O9", "space_group": "P2_1/c", "property": "elastic stiffness", "method": {"name": "r²SCAN, from the stresses under strains of about 1% with the atoms relaxed, at 0 K", "program": "dft", "known_error": "In our tests of r²SCAN on semiconductors and insulators without moments, the bulk modulus was typically 6% from the measured one (167 crystals), and the shear modulus 4%, mostly too high (57)."}, "notes": ["The constants are the independent ones, in Voigt's notation, with x along a and y in the plane of a and b.", "The first three moduli are a polycrystal's, as Hill's means of Reuss's and Voigt's bounds, and they give the sound speeds and the Debye temperature. The hydrostatic bulk modulus is a single crystal's, in the limit of zero pressure. The minimum conductivity is Cahill's estimate of what vibrations alone would carry in the same solid fully disordered, at high temperature, and isn't the crystal's.", "An elastically stable crystal can still have unstable vibrations.", "The remaining notes are on the crystal's structure and ground state.", "The gap in r²SCAN is typically 20 to 30% too narrow, by our tests."], "structure": {"cell": {"a": 6.317, "b": 11.37, "c": 8.007, "beta": 105.42}, "sites": [["Y", "4e", 0.2533, 0.1798, 0.1395], ["B", "4e", 0.0004, 0.5959, 0.7212], ["B", "4e", 0.2128, 0.0583, 0.4489], ["B", "4e", 0.2651, 0.7481, 0.3291], ["B", "4e", 0.2985, 0.6251, 0.5872], ["B", "4e", 0.3695, 0.0291, 0.7554], ["O", "4e", 0.0642, 0.6151, 0.5613], ["O", "4e", 0.0726, 0.6996, 0.8366], ["O", "4e", 0.0849, 0.0161, 0.2951], ["O", "4e", 0.2404, 0.0978, 0.8286], ["O", "4e", 0.2669, 0.1737, 0.4466], ["O", "4e", 0.2912, 0.5142, 0.0902], ["O", "4e", 0.3556, 0.6554, 0.4297], ["O", "4e", 0.3863, 0.7179, 0.7193], ["O", "4e", 0.4123, 0.5143, 0.6591]], "relaxed_in": "r²SCAN", "starting_structure": "a calculated one from the Materials Project"}, "values": {"bulk_modulus_GPa": 93.8, "shear_modulus_GPa": 59.0, "young_modulus_GPa": 146, "poisson_ratio": 0.24, "elastically_stable": true, "elastic_constants_GPa": {"C11": 266, "C12": 58.0, "C13": 38.5, "C22": 139, "C23": 48.8, "C33": 173, "C44": 65.8, "C55": 50.3, "C66": 56.3, "C15": 14.7, "C25": -6.1, "C35": 7.0, "C46": 23.9}, "density_g_per_cm3": 3.44, "hydrostatic_bulk_modulus_GPa": 91.0, "bulk_modulus_bounds_GPa": [91.0, 96.5], "shear_modulus_bounds_GPa": [54.7, 63.3], "universal_anisotropy_index": 0.85, "bulk_over_shear_modulus": 1.59, "young_moduli_along_x_y_z_GPa": [235, 114, 153], "linear_compressibilities_along_x_y_z_per_TPa": [2.15, 4.88, 3.96], "longitudinal_sound_speed_km_per_s": 7.08, "transverse_sound_speed_km_per_s": 4.14, "mean_sound_speed_km_per_s": 4.59, "debye_temperature_K": 652, "minimum_lattice_thermal_conductivity_W_per_m_K": 1.9}, "ground_state": {"method": "r²SCAN", "program": "dft", "energy_above_hull_meV_per_atom": 0, "magnetic_order": "none"}, "run_times": {"this_property": ["r²SCAN relaxation in a fixed cell for the elastic constants, 9 runs (60 atoms, 40 k-points): from 12 s (3 steps) to 2.0 min (7 steps) on 16 vCPUs, summing to 8.2 min."]}}